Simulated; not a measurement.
{"formula": "Sr6PdCu", "space_group": "R-3", "property": "Bader charges", "method": {"name": "r²SCAN, with Bader's analysis of the density", "program": "our DFT code", "known_error": "In our tests on over 100 crystals, our DFT code's and VASP's mean charges of an element differed by 0.01 e in the median, and by about 0.3 e at most, in perchlorates, where our DFT code's match a calculation with all the electrons."}, "notes": ["A Bader charge is not an oxidation state: in a salt it's usually smaller, and in an alloy it also counts how the atoms share the space.", "Our own script averages the atoms' charges, and gives any maximum of the density on a bond between two like atoms of a non-metal or metalloid to those atoms."], "caution": "Some of these results are doubtful; see the notes after them.", "values": {"mean_charges_e": null}, "structure": {"cell": {"a": 7.519, "c": 21.668}, "sites": [["Sr", "18f", 0.003, 0.3429, 0.749], ["Pd", "3a", 0, 0, 0], ["Cu", "3b", 0, 0, 0.5]], "relaxed_in": "r²SCAN", "starting_structure": "a calculated one from the Alexandria database"}, "ground_state": {"method": "r²SCAN", "program": "our DFT code", "energy_above_hull_meV_per_atom": 38, "magnetic_order": "ferromagnetic", "kind_of_order_is_decided_in_this_method": false}, "notes_on_the_results": {"notes": ["A run for this analysis departs from the ground state's: a moment differs by 0.24 μB. So one of the two isn't converged, or they are in different states. For that reason its figures, which follow, don't count as the crystal's values.", "Bader charges, in e, as each element's mean: Sr +0.87, Pd −2.67 and Cu −2.53.", "The atoms' regions have mean volumes, in Å³, of: Sr 37.4, Pd 63.7 and Cu 65.6.", "The remaining notes are on the crystal's structure and ground state.", "The magnetic order is undecided, since no order with opposed spins was tried. DFT often gives a metal weak moments that the real one lacks, so this one's may not be real."]}, "run_times": {"this_property": ["Our DFT code, r²SCAN single point with Bader charges, 2 runs (8 atoms, 320 k-points, spin-polarised): 94 to 95 s each on 16 vCPUs (AMD EPYC)."]}}